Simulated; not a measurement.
{"material": "amorphous In₉₀Sn₅W₅ oxide", "family": "amorphous oxide semiconductors", "design": {"base": "In", "second": "Sn", "second_percent": 5, "third": "W", "third_percent": 5, "fourth": null, "fourth_percent": 0}, "nominal_atomic_percent": {"In": 34.62, "O": 61.54, "Sn": 1.92, "W": 1.92}, "method": "The learned potential PET-MAD-S 1.6 cooled 6 melts of about 99 atoms (starting temperature 3200 to 3500 K) at 70 to 680 K/ps, with its pressure corrected to DFT's, to 45% of their starting temperature, and then to 300 K in a few ps. r²SCAN+rVV10 then relaxed each glass's atoms and volume at 0 K. Springs kept the hot anions from pairing. So fast a quench leaves more disorder than a real glass has, and the composition may really crystallise or unmix. VASP then calculated the cells in r²SCAN+rVV10 at one k-point, without spin. A cell counts as relaxed if no force is over 0.15 eV/Å. A learned potential proposes how the ions follow a strain or a field, and directions in which it slides are pinned. That can leave one cell's modulus a fifth too high. The moduli are Voigt's averages, an upper bound. Neighbours are counted within 1.32 times the cation's usual distance to its three nearest anions, and their means are over the cations. The mean bond length averages each kind of bond's median. The formation energy is from the elements' crystals and molecules, whose runs had their own cutoff and k-meshes, with no correction. The electrons' responses are plain r²SCAN's. ε∞ is from our DFT code, by perturbation theory on a 3×3×3 mesh, with the cells as VASP had relaxed them. The ions' part of κ is VASP's, with Born charges from a finite field at one k-point. The spectrum is VASP's, of independent electrons on a 3×3×3 mesh, with the empty bands raised by HSE06's shift. Tauc's line is fitted where α is 30,000 to 200,000 per cm, and no gap is given where it ends well below the cells' lowest transitions. The index is at 633 nm, from our DFT code's ε∞, with that spectrum's dispersion.", "check_against_measurements": {"summary": "Against measurements on dense films and bulk glasses of oxides and oxynitrides, this method's mean error, and its root-mean-square error in a change, were: density 1% low and 5% (45 cases); Young's modulus 18% low and 21% (29 cases); index 1% high and 3% (34 cases); dielectric constant κ 3% low and 37% (76 cases); Tauc gap 13% low and 23% (31 cases, and 1 with no value). Over amorphous materials of all sorts, they were 1% high and 2% for 50 bond lengths, and 1% high and 13% for 53 coordination numbers. No formation energy or thermal conductivity was compared. Those cases had ε∞ from VASP's finite field at one k-point, so the index and κ with our DFT code's ε∞ haven't been compared with measurements.", "properties": {"density": {"bar": "met", "least_change_taken_as_resolved": "12%"}, "Young's modulus": {"bar": "missed, with an error in a change of 21% (23% among films), against a bar of 11% and 64% for predicting no change", "least_change_taken_as_resolved": "26%"}, "refractive index": {"bar": "missed, with an error in a change of 4.1% among films, against a bar of 3.5% and 19% for predicting no change", "least_change_taken_as_resolved": "7%"}, "dielectric constant κ": {"bar": "missed, with an error in a change of 37% (45% among films), against a bar of 15% and 90% for predicting no change", "least_change_taken_as_resolved": "57%"}, "mean bond length": {"bar": "missed, with an error in a change of 2.7% among films, against a bar of 2% and 22% for predicting no change", "least_change_taken_as_resolved": "4%"}, "mean coordination number": {"bar": "missed, with an error in a change of 13% (15% among films), against a bar of 10% and 69% for predicting no change", "least_change_taken_as_resolved": "17%"}}}, "density_g_per_cm3": {"mean": 6.841, "standard_error": 0.069, "cells": 6}, "youngs_modulus_gpa": {"mean": 100.58, "standard_error": 3.408, "cells": 6}, "refractive_index": {"mean": 2.194, "standard_error": 0.005, "cells": 4}, "static_dielectric_constant": {"mean": 17.359, "standard_error": 0.272, "cells": 4}, "tauc_gap_ev": {"mean": 2.308, "standard_error": 0.018, "cells": 4}, "mean_coordination": {"mean": 5.537, "standard_error": 0.052, "cells": 6}, "mean_bond_length_angstrom": {"mean": 2.134, "standard_error": 0.002, "cells": 6}, "formation_energy_ev_per_atom": {"mean": -1.807, "standard_error": 0.005, "cells": 6}, "reuss_lower_bound_on_youngs_modulus_gpa": 90.154, "neighbours": {"In": {"O": {"number": 5.539, "median_distance_angstrom": 2.153}}, "O": {"In": {"number": 3.109, "median_distance_angstrom": 2.153}, "Sn": {"number": 0.172, "median_distance_angstrom": 2.055}, "W": {"number": 0.174, "median_distance_angstrom": 1.88}}, "Sn": {"O": {"number": 5.727, "median_distance_angstrom": 2.055}}, "W": {"O": {"number": 5.333, "median_distance_angstrom": 1.88}}}, "spectrum": {"note": "Near and below the gap it includes the defect states that so fast a quench leaves.", "photon_energy_ev": [1.3, 1.8, 2.3, 2.8, 3.3, 3.8, 4.3, 4.8, 5.3], "epsilon_2": [0.0, 0.0, 0.05, 0.249, 0.659, 1.101, 1.504, 2.036, 2.339]}, "notes_on_the_results": {"remarks": ["2 of the 6 melts showed Bragg peaks at first, and ended amorphous only when cooled again, faster.", "HSE06's highest filled and lowest empty levels at Γ, which may be a defect's, lie 2.26, 2.21, 2.29, 2.26 eV apart in the cells. It puts the six levels on each side of the gap 1.05 eV further apart, on average, than r²SCAN does.", "Tauc's line is fitted to the cells' mean r²SCAN spectrum of independent electrons, raised by that much, where α is 30,000 to 200,000 cm⁻¹. α first reaches 10,000 cm⁻¹ at 2.75 eV and 100,000 cm⁻¹ at 3.95 eV.", "The cells' own indices are 2.181, 2.192, 2.202, 2.203, and those cells' mean density is 6.902 g/cm³."]}, "run_times": ["r²SCAN response to a field in our DFT code, 4 runs (99 to 101 atoms): 28 to 35 s each on one H100."]}